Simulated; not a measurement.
{"formula": "Ac2MgFeO6", "space_group": "C2/m", "property": "electric field gradients and quadrupole couplings", "method": {"name": "r²SCAN+U (U = 2.5 eV on Fe)", "program": "dft", "known_error": "In our tests on 74 crystals, none a known magnet or with a U, 83 quadrupole couplings lay typically 10% from the measured ones, but small ones can be far off, and in four salts with nearly degenerate d orbitals Fe's Mössbauer splittings were mostly 1.6 to 3 times too large."}, "notes": ["The gradients are for atoms at rest. Vzz is the tensor's principal value of largest size. A coupling is the size of eQVzz/h, for the isotope's tabulated quadrupole moment Q (Stone, IAEA, INDC(NDS)-0833, 2021). A site's number counts its element's sites in the structure's order.", "We haven't compared a gradient at Ac with measurement, so the known error doesn't cover it.", "The gradients are those of the magnetic state, whose order, uneven filling of the orbitals or slight distortion can give a site a gradient or an asymmetry that the structure's symmetry forbids. Where it makes a site's atoms differ, the largest is given. An NQR line leaves out the hyperfine field of that order, which would split it.", "The values leave out spin–orbit coupling.", "The remaining notes are on the crystal's structure and ground state.", "In our tests on oxides, the gap in r²SCAN with a U missed measured ones by 0.5 eV on average, and was about as often too wide as too narrow.", "r²SCAN+U can choose the wrong magnetic order, or give one to a crystal that really has none."], "caution": "The crystal's structure or ground state is in some doubt; see the notes after the results.", "values": {"sites": {"Mg": {"Vzz_1e21_V_per_m2": -1.36, "asymmetry": 0.13, "Vzz_axis": "towards a neighbouring O", "isotope": "25Mg", "quadrupole_coupling_size_MHz": 6.53, "highest_NQR_line_MHz": 1.95}, "Fe": {"Vzz_1e21_V_per_m2": -0.67, "asymmetry": 0.47}, "Ac": {"Vzz_1e21_V_per_m2": 10.9, "asymmetry": 0.54}, "O1": {"Vzz_1e21_V_per_m2": 2.11, "asymmetry": 0.43, "isotope": "17O", "quadrupole_coupling_size_MHz": 1.31, "highest_NQR_line_MHz": 0.379}, "O2": {"Vzz_1e21_V_per_m2": 6.72, "asymmetry": 0.16, "isotope": "17O", "quadrupole_coupling_size_MHz": 4.16, "highest_NQR_line_MHz": 1.24}}}, "structure": {"cell": {"a": 9.8, "b": 5.512, "c": 5.56, "beta": 123.83}, "sites": [["Mg", "2a", 0, 0, 0], ["Fe", "2d", 0, 0.5, 0.5], ["Ac", "4i", 0.249, 0, 0.7484], ["O", "4i", 0.2464, 0, 0.2026], ["O", "8j", 0.0225, 0.2607, 0.2853]], "relaxed_in": "r²SCAN+U (U = 2.5 eV on Fe)", "starting_structure": "a calculated one from the Alexandria database"}, "ground_state": {"method": "r²SCAN+U", "program": "dft", "energy_above_hull_meV_per_atom": 0, "magnetic_order": "ferromagnetic", "kind_of_order_is_decided_in_this_method": false}, "notes_on_the_results": {"notes": ["The remaining notes are on the crystal's structure and ground state.", "The magnetic order is undecided, since the lowest states are too close to rank with confidence.", "The electrons with a U may settle in several states, and this is the lowest that a search found in this cell."]}, "run_times": {"this_property": ["r²SCAN+U single point with electric field gradients (10 atoms, 300 k-points, spin-polarised): 27 s on 16 vCPUs (Intel Xeon)."]}}